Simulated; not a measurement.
{"property": "local vibrational modes of a defect", "host": "bulk 2H-WSe₂", "formula": "WSe2", "defect": "N on a site of Se paired with a vacancy of Se", "symbol": "N_Se–v_Se", "charge": "0", "space_group_of_the_host": "P6_3/mmc", "series": ["Local modes of N on a site of Se paired with another defect, in bulk 2H-WSe₂", "Local modes of N_Se–v_Se in bulk 2H-WSe₂, by charge", "Local modes of N_Se–v_Se(0) across hosts"], "method": "Every value is calculated by DFT, and not measured, in the plane-wave PAW program VASP 6.6.1, and is in the meta-GGA r²SCAN unless it's under another method's name. The cell has 72 sites, on the measured lattice (Schutte et al., Journal of Solid State Chemistry, 1987, doi:10.1016/0022-4596(87)90057-0), with one mean-value k-point, a cutoff of 500 eV and the PAW files N_GW_new, Se_GW and W_sv_GW. Each run began with a rough one in PBEsol. The form and spin that it starts from were the lowest at this charge in HSE06, in a search of many sites, shapes and spins in our DFT code, on an earlier build, in which this charge is stable for some Fermi levels. That leaves out states whose carrier spreads into the host's bands. Such a search misses a lower form in about 4% of cases. r²SCAN relaxed that start, and moved the light atom (N#1) by ±0.02 Å along three axes. The other force constants began as the perfect supercell's in r²SCAN, with guessed springs for new bonds. Those that a local mode needs were then calculated, by further moves along it, until at least 95% of it lay along calculated moves. That analysis is by our own code. To compare methods, the screened hybrid HSE06 and the GGAs PBEsol and RPBE were each set to relax the defect in that cell, and to move it there along the highest of those modes, up to three (only the highest of a degenerate set), allowing for a small change in their shape. All keep that one lattice. Each method's own would change its values. There is no dispersion term, spin–orbit coupling, temperature or zero-point expansion of the lattice.", "lab_check": "For modes of heavier atoms, r²SCAN passed a check against 45 measured lines in semiconductors, with none in an oxide. It found no mode for one. Its harmonic values of the rest were 2.0% off on average and 9% at worst, and its changes between defects in one host were 8% off, with the right sign in 269 of the 270 that were over 3%. HSE06 was about 2% off, and PBEsol and RPBE 3 to 4% too low. Over both H and heavier atoms, 45 isotope shifts were 4.6% off. Most of the measured lines were read in abstracts, reviews and tables, and no mode in a gap of the host's bands was among them.", "known_error": "In 95 defects in oxides, nitrides and other crystals with wide gaps, a cell of about twice this size changed local modes by 0.5% on average and 2.6% at most, but for one that relaxed otherwise. A 2×2×2 k-mesh changed those of about 120 defects by 0.2% on average and 3% at most. Harder PAW files at 950 eV changed 115 defects' modes by 0.5% on average and 7% at most. Moving every atom changed three defects' by at most 0.2%. A mode near a band's edge can count as local in one cell and not in another, and one can be missed if it's weakly localised, above all in a gap, or if it lies mostly on a displaced neighbour. Under 1,000 cm⁻¹ HSE06's values, which come from its forces, are now and then rough. ", "definitions": "A local mode here lies outside the perfect crystal's phonon bands (over 1% above their top, or in a gap and 2.5% clear of them), and has at least 30% of its kinetic energy on the light atoms and their neighbours. The defect's other atoms may have modes of their own, which are given apart, and only where they were calculated and lie over 2% above the bands. The point group is that of the atoms within about 3 Å of the defect, to 0.05 Å. Modes that it makes degenerate are given as one, at their mean, since the cell's shape and its k-points can split them, and can lower the point group too. Wavenumbers are harmonic unless they're called anharmonic, and are for each element's commonest isotope. Whether a mode shows in infrared absorption or Raman scattering isn't calculated. A light atom's force constants and own wavenumbers are with every other atom held, along its three principal axes, and aren't lines of a spectrum. Its quartiles are those of the wavenumbers among which its kinetic energy along that axis is shared once all atoms move. Inside the host's bands these are rough, since they rest mostly on the perfect crystal's force constants, and are no sharp lines. A small v is a vacancy.", "structure_in_r²SCAN": {"shape": "One N lies between the sites, with 3 W at 1.94 to 1.95 Å. A 3-fold site of Se is empty, 1.10 Å from the N. A 3-fold site of Se is empty, 2.23 Å from the N. The two empty sites are 3.33 Å apart.", "point_group": "C1, but within 0.15 Å of C3v", "atoms_Å": {"N#1": "0.000 0.000 0.000", "W#2": "-1.623 -0.891 0.588", "W#3": "-0.104 1.865 0.555", "W#4": "1.595 -0.993 0.522"}, "largest_force_left_eV/Å": 0.006}, "electrons_in_r²SCAN": {"net_spin_μB": 1, "moments_in_the_atoms'_spheres_μB": {"W#3": 0.32, "W#4": 0.45}, "least_gap_within_one_spin_at_the_k_point_eV": 0.51, "energies_of_other_net_spins_above_it_unrelaxed_eV": {"3 μB": 0.94}}, "top_of_the_host's_phonon_bands_in_r²SCAN": "313 cm⁻¹, from the force constants of a perfect cell of 120 sites. Those lack the long-range field of the longest longitudinal optical waves, which may lie higher, or in a gap. Without that field a gap among the optical bands can also close, and a mode in it then isn't listed.", "local_modes": [{"r²SCAN_wavenumber_cm⁻¹": 704, "degeneracy": 1, "lies": "125% above the host's phonon bands", "motion": "It mainly stretches W#2–N#1.", "shares_of_its_kinetic_energy": {"N#1": 0.96, "W#2": 0.03}, "moves_for_a_longest_of_1": {"N#1": "0.82 0.57 -0.06"}, "changes_of_bonds_with_those_moves": {"N#1–W#2": 1.01, "N#1–W#3": -0.51, "N#1–W#4": -0.38}, "direction_of_N#1's_move": "87° from the c axis", "isotopes_in_r²SCAN": [{"change": "¹⁵N in place of ¹⁴N at N#1", "wavenumber_cm⁻¹": 681, "shift_cm⁻¹": -22.8}], "by_method_cm⁻¹": {"r²SCAN": 704, "HSE06": 707, "PBEsol": 690, "RPBE": 679}, "methods'_range_as_%_of_their_mean": 4.1}, {"r²SCAN_wavenumber_cm⁻¹": 699, "degeneracy": 1, "lies": "123% above the host's phonon bands", "shares_of_its_kinetic_energy": {"N#1": 0.96}, "moves_for_a_longest_of_1": {"N#1": "-0.57 0.82 0.03"}, "changes_of_bonds_with_those_moves": {"N#1–W#2": -0.11, "N#1–W#3": -0.86, "N#1–W#4": 0.91}, "direction_of_N#1's_move": "88° from the c axis", "isotopes_in_r²SCAN": [{"change": "¹⁵N in place of ¹⁴N at N#1", "wavenumber_cm⁻¹": 677, "shift_cm⁻¹": -22.7}], "by_method_cm⁻¹": {"r²SCAN": 699, "HSE06": 711, "PBEsol": 702, "RPBE": 688}, "methods'_range_as_%_of_their_mean": 3.3}, {"r²SCAN_wavenumber_cm⁻¹": 451, "degeneracy": 1, "lies": "44% above the host's phonon bands", "shares_of_its_kinetic_energy": {"N#1": 0.83, "W#4": 0.06, "W#3": 0.06, "W#2": 0.04}, "moves_for_a_longest_of_1": {"N#1": "-0.07 -0.01 -1.00", "W#2": "-0.05 -0.03 0.03", "W#3": "0.00 0.06 0.04", "W#4": "0.06 -0.03 0.04"}, "changes_of_bonds_with_those_moves": {"N#1–W#2": 0.3, "N#1–W#3": 0.36, "N#1–W#4": 0.39}, "direction_of_N#1's_move": "4° from the c axis", "isotopes_in_r²SCAN": [{"change": "¹⁵N in place of ¹⁴N at N#1", "wavenumber_cm⁻¹": 439, "shift_cm⁻¹": -12.6}], "by_method_cm⁻¹": {"r²SCAN": 451, "HSE06": 448, "PBEsol": 456, "RPBE": 458}, "methods'_range_as_%_of_their_mean": 2.2}], "light_atoms_in_r²SCAN": [{"atom": "N#1", "neighbours_Å": {"W#2": 1.942, "W#3": 1.948, "W#4": 1.95}, "principal_axes": [{"axis": "0.88 0.48 -0.06", "force_constant_eV/Å²": 24.5, "own_wavenumber_cm⁻¹": 690, "quartiles_cm⁻¹": [700, 700, 700]}, {"axis": "-0.48 0.88 0.02", "force_constant_eV/Å²": 24.2, "own_wavenumber_cm⁻¹": 686, "quartiles_cm⁻¹": [700, 700, 700]}, {"axis": "0.06 0.01 1.00", "force_constant_eV/Å²": 8.95, "own_wavenumber_cm⁻¹": 417, "quartiles_cm⁻¹": [450, 450, 450]}]}], "bonds_by_method_Å": {"mean from N#1 to W#2, W#3 and W#4": {"r²SCAN": 1.947, "HSE06": 1.942, "PBEsol": 1.948, "RPBE": 1.958}}, "host_crystal": {"primitive_cell_Å": ["3.2820 0.0000 0.0000", "-1.6410 2.8423 0.0000", "0.0000 0.0000 12.9600"], "supercell_matrices": {"72 sites": [[-2, 2, 0], [-4, -2, 0], [1, 0, 1]]}}, "run_times": ["r²SCAN relaxation, force constants and local modes, in VASP, in the small cell (71 atoms): 5,015 s on 32 vCPUs (AMD EPYC).", "HSE06 relaxation and displacements, in VASP, in the small cell (71 atoms): 27,622 s on 32 vCPUs (Intel Xeon).", "PBEsol relaxation and displacements, in VASP, in the small cell (71 atoms): 1,178 s on 32 vCPUs (Intel Xeon).", "RPBE relaxation and displacements, in VASP, in the small cell (71 atoms): 1,202 s on 32 vCPUs (AMD EPYC).", "r²SCAN single point at another spin, in VASP, in the small cell (71 atoms): 175 s on 32 vCPUs (AMD EPYC)."]}